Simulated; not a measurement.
{"formula": "C2H8N4O6Zn", "space_group": "P-1", "property": "spin–orbit splittings at the band edges", "method": {"name": "r²SCAN with spin–orbit coupling", "program": "dft", "known_error": "In our tests on 11 semiconductors with no atom heavier than tellurium, r²SCAN's split-off energies were typically 5% under the measured ones (in Carrier and Wei, arXiv:cond-mat/0403409), while its gaps are usually too narrow, and its spin splittings have had only one test against measurement (Sakano et al., arXiv:1205.3005)."}, "notes": ["The bands, and so the gap, were made self-consistent with spin–orbit coupling, with no atom moved.", "The crystal has an inversion, which with time reversal keeps every level twofold, so no band's spins are split.", "Coordinates of k are in the reciprocal axes of the conventional cell.", "The remaining notes are on the crystal's structure and ground state.", "In a crystal of molecules, the gap in r²SCAN+rVV10 was typically 35 to 45% narrower than by G₀W₀ in our tests."], "structure": {"cell": {"a": 7.065, "b": 7.38, "c": 8.748, "alpha": 96.11, "beta": 113.56, "gamma": 108.05}, "sites": [["Zn", "2i", 0.2434, 0.3029, 0.2698], ["C", "2i", 0.3399, 0.5443, 0.7582], ["C", "2i", 0.4976, 0.6909, 0.9276], ["O", "2i", 0.0931, 0.8621, 0.8559], ["O", "2i", 0.1851, 0.5479, 0.2002], ["O", "2i", 0.2855, 0.0494, 0.328], ["O", "2i", 0.3031, 0.2328, 0.0494], ["O", "2i", 0.3451, 0.0015, 0.6465], ["O", "2i", 0.4281, 0.7316, 0.0331], ["N", "2i", 0.0674, 0.3213, 0.5416], ["N", "2i", 0.1296, 0.4176, 0.7016], ["N", "2i", 0.2344, 0.3882, 0.5036], ["N", "2i", 0.4071, 0.5276, 0.6371], ["H", "2i", 0.0742, 0.5892, 0.2183], ["H", "2i", 0.1524, 1.0027, 0.9179], ["H", "2i", 0.1969, 0.8068, 0.9248], ["H", "2i", 0.2307, 0.61, 0.1217], ["H", "2i", 0.2021, 0.8918, 0.6112], ["H", "2i", 0.2994, 0.0448, 0.4437], ["H", "2i", 0.3862, 0.0902, 0.7559], ["H", "2i", 0.4228, 0.038, 0.3317]], "relaxed_in": "r²SCAN+rVV10", "starting_structure": "a measured one from the Crystallography Open Database"}, "values": {"r²SCAN_gap_without_the_coupling_eV": 4.39, "r²SCAN_gap_with_the_coupling_eV": 4.39, "valence_top_at": "near k = (0.21, 0.42, −0.58)", "conduction_bottom_at": "zone-boundary point k = (0.5, 0, 0)", "valence_spin_splitting_meV": 0, "valence_spin_splitting_coefficient_α_eV_Å": 0, "conduction_spin_splitting_meV": 0, "conduction_spin_splitting_coefficient_α_eV_Å": 0}, "ground_state": {"method": "r²SCAN+rVV10", "program": "dft", "energy_above_hull_meV_per_atom": 139, "magnetic_order": "none"}, "notes_on_the_results": {"notes": ["Without the coupling, neither edge is a threefold level that lies clear of the other bands, so no split-off energy is given.", "The remaining notes are on the crystal's structure and ground state.", "Its volume ends 6% smaller than in the measured structure from which it began. The calculation leaves out thermal and zero-point expansion."]}, "run_times": {"this_property": ["r²SCAN single point, 2 runs (42 atoms): 7 s (36 k-points) and 17 s (100 k-points) on 16 vCPUs.", "r²SCAN single point with band energies, 2 runs (42 atoms, 36 k-points): 12 s (bands at 55 k-points) and 26 s (bands at 145 k-points) on 16 vCPUs (AMD EPYC).", "r²SCAN+SOC single point with band energies (42 atoms, 36 k-points, with a search for the band edges over many further k-points): 51 s on 16 vCPUs (AMD EPYC).", "Together these used 30 vCPU-minutes."]}}